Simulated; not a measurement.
{"material": "amorphous SiO₂/largely crystalline HfO₂ with an oxide layer of 75% Y and 25% Ga", "family": "dipole layers between amorphous silica and largely crystalline hafnia", "design": {"dopant": "Ga", "codopant": "Y", "share": 75}, "added_cations_1e14_per_cm2": {"Ga": 1.81, "Y": 5.44}, "method": "Learned potentials made this structure. NEP89 quenched the two films, and PET-MAD relaxed them, and then, with every mass set to 25 u, melted the middle of the stack at 5000 K, held it at 3200 K for 4.5 ps, cooled it to 1400 K in 9 ps and then to 100 K, and relaxed it. r²SCAN at 500 eV (PAW, Γ point, dipole correction) then relaxed it for up to 12 steps, towards 0.12 eV/Å. Atoms tagged 0 stayed where the potentials put them, and those tagged 2 moved as one body. The undoped stacks' and crystalline oxides' values were calculated beforehand in the DFT code, with the same PAW files. A threshold shift is the vacuum step of a blank, which is the same stack with a layer of HfO₂, less this stack's.", "check_against_measurements": "This method missed its check: for six elements, differences between mean shifts were 0.32 V off, where 0.25 was allowed and predicting no change gives 0.44. That supports a large change's direction, and not its size. The other quantities are unchecked. No measured shift was compared for Ga. Measured with Y alone, in other stacks: −0.14 V for 0.1 nm of its oxide, and −0.22 V for 0.7 nm (Zheng et al., IEEE Transactions on Electron Devices, 2022).", "limits": "There is no silicon channel, gate metal or fixed charge, and the layer was put at the interface by hand. The potentials have no explicit long-range electrostatics. PET-MAD's energies favour large dipoles more than r²SCAN's do, so it probably exaggerates differences between layers. The slab's free faces can set its gap. The melt's height is fixed by an assumed volume for each oxide, which the added thickness mostly repeats.", "note": "This is one small glass. Its step scatters from glass to glass by 0.6 to 1.2 V, depending on the layer, so only the mean of many is a prediction. A state's shares are as the DFT code divides it among the atoms, and another division would give other shares.", "zero_of_the_shifts": "The blank only adds HfO₂ to HfO₂, which should shift nothing, yet its vacuum step lies 0.26 ± 0.05 V from that of the stack with no layer, for an unknown cause. So the zero of these shifts is unsure by about that much, and those from the blank were mostly more negative than the measured ones. This layer's mean shift is negative from the blank and positive from the stack with no layer, so the calculation doesn't show which way it moves a threshold.", "threshold_shift_of_all_cells_V": {"mean": -0.229, "standard_error": 0.067, "cells": 128, "mean_from_the_stack_with_no_layer": 0.036}, "r2SCAN": {"vacuum_step_hafnia_less_silica_eV": -1.423, "slab_gap_eV": 4.405, "highest_filled_state_shares": {"O": 0.95, "Si": 0.0, "Hf": 0.04, "Y": 0.0, "Ga": 0.0}, "lowest_empty_state_shares": {"O": 0.57, "Si": 0.04, "Hf": 0.19, "Y": 0.1, "Ga": 0.1}, "threshold_shift_V": -0.222, "largest_force_left_eV_per_angstrom": 0.092, "dopants": {"Ga": {"effective_coordination_number": 3.84, "oxygen_bond_angstrom": 1.828, "share_of_its_oxygens_on_Si": 0.57, "share_of_its_oxygens_on_Hf": 0.43}, "Y": {"effective_coordination_number": 5.11, "oxygen_bond_angstrom": 2.249, "share_of_its_oxygens_on_Si": 0.27, "share_of_its_oxygens_on_Hf": 0.73}}, "Si_O_Si_bridges": 43, "oxygens_on_one_Si": 10, "O_O_bonds": 0}, "structure_from_the_learned_potentials": {"cell_angstrom": [10.5, 10.5, 29.0], "elements": "O Si Si O O Si Si O O Si O O Si O O O O O Si O O O O O O O O O Si O O Si O O O Si Si O O O Si O O O Si O O Si O O Si Si Si O Si O O O O Si O O Si Si Si O Si Si O O O O O O Hf O Hf Hf O O O O Hf Hf O Hf O O O O O O Hf Hf O O Hf Hf O O Hf O O Hf Hf O O O O Hf Hf O O Hf O O Hf O O O O O Hf O O Hf O Hf O Hf O O O O Hf O O O Hf O O O O Hf Y Y Ga Y O Y O O O Y O O O O Ga O O O O Y", "tags": "01110100000101101000111101010101000000001111011110100011100101011101100111221122212122111222121122112212222111121121112212121211122222121122112111111111111111111111", "positions_angstrom": [[0.079, 10.281, 7.756], [5.643, 3.882, 13.024], [7.155, 5.538, 11.005], [0.932, 3.967, 9.92], [1.404, 2.57, 7.552], [6.793, 3.207, 9.21], [5.028, 10.358, 7.12], [2.867, 2.865, 5.442], [10.083, 4.404, 7.775], [9.795, 4.608, 6.164], [2.537, 8.238, 8.524], [8.131, 2.655, 9.977], [1.362, 2.436, 5.93], [8.847, 8.8, 11.918], [4.258, 0.398, 10.931], [9.0, 10.304, 5.597], [7.262, 7.112, 10.587], [5.268, 10.115, 8.699], [1.043, 3.939, 8.352], [8.203, 4.44, 5.813], [8.548, 9.207, 9.324], [5.92, 5.195, 12.103], [8.421, 1.594, 12.35], [0.475, 8.801, 10.376], [4.459, 1.349, 6.816], [0.276, 10.056, 12.949], [0.972, 0.906, 5.54], [4.278, 8.234, 10.467], [0.024, 10.211, 6.118], [1.92, 4.346, 12.429], [4.045, 9.175, 6.587], [4.388, 2.006, 10.836], [6.815, 3.069, 7.596], [0.403, 8.743, 5.597], [2.076, 5.134, 7.957], [9.358, 0.05, 8.808], [3.682, 5.298, 8.179], [0.218, 3.483, 5.403], [10.279, 6.094, 5.714], [7.656, 1.917, 5.477], [3.443, 6.857, 10.764], [3.016, 9.281, 13.286], [8.5, 5.024, 11.67], [2.857, 2.564, 10.664], [0.621, 7.326, 6.337], [3.992, 5.619, 9.8], [5.06, 2.64, 12.156], [5.04, 9.658, 10.246], [6.503, 9.557, 10.941], [2.228, 7.192, 6.126], [10.497, 8.743, 11.98], [4.264, 2.882, 6.288], [7.805, 0.562, 6.342], [8.265, 0.832, 7.887], [9.188, 1.963, 10.994], [5.434, 2.418, 9.662], [6.736, 4.767, 9.628], [6.435, 10.212, 6.338], [4.238, 3.925, 7.545], [3.642, 7.903, 13.77], [4.31, 6.599, 7.425], [1.849, 6.774, 10.359], [3.308, 7.849, 7.135], [1.508, 3.271, 11.247], [1.158, 7.794, 9.262], [9.907, 0.848, 10.081], [7.058, 3.302, 6.025], [7.804, 8.635, 10.663], [3.476, 6.798, 12.453], [5.545, 3.432, 5.408], [0.199, 7.421, 7.922], [6.916, 3.469, 13.911], [4.397, 0.343, 16.074], [1.536, 2.424, 17.518], [4.156, 3.726, 22.071], [0.274, 3.729, 23.545], [5.545, 9.03, 19.377], [1.371, 5.925, 13.744], [5.571, 5.481, 21.588], [3.041, 5.476, 21.783], [2.715, 0.225, 23.593], [6.845, 0.55, 14.919], [6.819, 1.975, 23.171], [0.47, 5.549, 19.414], [8.293, 5.476, 21.783], [6.82, 8.974, 23.171], [1.637, 0.497, 19.231], [6.601, 0.744, 18.408], [5.106, 8.491, 17.48], [7.965, 7.224, 23.595], [5.524, 3.729, 23.543], [5.568, 1.979, 21.586], [2.922, 3.815, 18.283], [1.57, 8.973, 23.173], [7.199, 3.335, 16.774], [6.678, 3.528, 19.631], [1.57, 5.475, 23.173], [4.157, 7.226, 22.072], [10.031, 9.1, 17.938], [9.631, 5.241, 17.735], [1.57, 1.975, 23.171], [0.274, 0.229, 23.544], [9.317, 1.996, 18.004], [9.407, 3.726, 22.071], [9.406, 7.227, 22.071], [0.273, 7.23, 23.547], [0.319, 1.98, 21.587], [0.016, 2.696, 11.73], [9.612, 0.269, 19.941], [5.847, 9.469, 15.809], [5.521, 5.376, 19.473], [3.042, 8.975, 21.783], [2.011, 4.308, 15.09], [8.157, 3.891, 18.347], [7.965, 0.224, 23.594], [9.564, 3.778, 19.955], [8.474, 0.001, 18.222], [10.186, 5.281, 14.51], [2.715, 7.223, 23.596], [3.042, 1.978, 21.782], [4.305, 5.312, 17.883], [8.292, 8.976, 21.783], [2.632, 0.538, 17.18], [2.716, 3.725, 23.597], [9.671, 7.122, 19.87], [9.406, 0.227, 22.07], [4.468, 0.182, 19.938], [5.387, 1.952, 19.422], [7.488, 8.895, 19.203], [4.155, 0.226, 22.07], [5.523, 0.23, 23.544], [0.321, 5.48, 21.588], [8.292, 1.977, 21.781], [5.523, 7.229, 23.546], [0.876, 9.062, 19.378], [0.32, 8.979, 21.587], [2.369, 9.146, 17.81], [1.546, 0.312, 15.594], [6.82, 5.475, 23.173], [5.57, 8.979, 21.588], [4.685, 7.244, 19.89], [4.217, 3.724, 19.949], [7.966, 3.725, 23.595], [0.348, 2.045, 19.429], [3.059, 7.128, 17.433], [5.791, 2.32, 15.659], [2.82, 3.262, 13.881], [8.553, 7.381, 17.954], [2.363, 1.725, 13.166], [0.238, 3.775, 16.197], [1.574, 3.753, 19.758], [5.094, 8.159, 14.463], [1.672, 5.281, 17.624], [8.972, 3.821, 13.354], [7.79, 9.225, 16.587], [4.52, 3.867, 14.244], [1.731, 7.193, 19.35], [0.529, 7.423, 12.736], [1.898, 0.096, 13.814], [7.161, 5.801, 18.503], [4.181, 2.238, 17.768], [2.672, 7.098, 14.878], [9.71, 2.349, 14.857], [8.923, 0.534, 14.146]]}, "structure_after_r2SCAN": {"cell_angstrom": [10.5, 10.5, 29.0], "elements": "O Si Si O O Si Si O O Si O O Si O O O O O Si O O O O O O O O O Si O O Si O O O Si Si O O O Si O O O Si O O Si O O Si Si Si O Si O O O O Si O O Si Si Si O Si Si O O O O O O Hf O Hf Hf O O O O Hf Hf O Hf O O O O O O Hf Hf O O Hf Hf O O Hf O O Hf Hf O O O O Hf Hf O O Hf O O Hf O O O O O Hf O O Hf O Hf O Hf O O O O Hf O O O Hf O O O O Hf Y Y Ga Y O Y O O O Y O O O O Ga O O O O Y", "tags": "01110100000101101000111101010101000000001111011110100011100101011101100111221122212122111222121122112212222111121121112212121211122222121122112111111111111111111111", "positions_angstrom": [[0.079, 10.281, 7.756], [5.614, 3.932, 12.933], [7.163, 5.55, 10.947], [0.902, 3.937, 9.913], [1.404, 2.57, 7.552], [6.806, 3.189, 9.2], [5.028, 10.358, 7.12], [2.867, 2.865, 5.442], [10.083, 4.404, 7.775], [9.795, 4.608, 6.164], [2.537, 8.238, 8.524], [8.163, 2.655, 9.936], [1.362, 2.436, 5.93], [8.828, 8.745, 11.904], [4.264, 0.386, 10.935], [9.0, 10.304, 5.597], [7.26, 7.11, 10.495], [5.268, 10.115, 8.699], [1.043, 3.939, 8.352], [8.203, 4.44, 5.813], [8.541, 9.222, 9.324], [5.926, 5.254, 12.046], [8.4, 1.53, 12.263], [0.46, 8.76, 10.352], [4.459, 1.349, 6.816], [0.276, 10.013, 12.856], [0.972, 0.906, 5.54], [4.271, 8.22, 10.449], [0.024, 10.211, 6.118], [1.968, 4.307, 12.324], [4.045, 9.175, 6.587], [4.367, 1.99, 10.762], [6.815, 3.069, 7.596], [0.403, 8.743, 5.597], [2.076, 5.134, 7.957], [9.358, 0.05, 8.808], [3.682, 5.298, 8.179], [0.218, 3.483, 5.403], [10.279, 6.094, 5.714], [7.656, 1.917, 5.477], [3.438, 6.835, 10.716], [3.01, 9.226, 13.145], [8.51, 5.039, 11.599], [2.839, 2.513, 10.505], [0.621, 7.326, 6.337], [4.004, 5.595, 9.784], [4.946, 2.726, 12.072], [5.034, 9.645, 10.24], [6.491, 9.532, 10.946], [2.228, 7.192, 6.126], [10.482, 8.679, 11.941], [4.264, 2.882, 6.288], [7.805, 0.562, 6.342], [8.265, 0.832, 7.887], [9.202, 1.936, 10.949], [5.468, 2.364, 9.633], [6.72, 4.747, 9.601], [6.435, 10.212, 6.338], [4.238, 3.925, 7.545], [3.629, 7.851, 13.649], [4.31, 6.599, 7.425], [1.846, 6.739, 10.318], [3.308, 7.849, 7.135], [1.518, 3.191, 11.198], [1.158, 7.772, 9.244], [9.958, 0.842, 10.052], [7.058, 3.302, 6.025], [7.792, 8.623, 10.639], [3.457, 6.723, 12.384], [5.545, 3.432, 5.408], [0.199, 7.421, 7.922], [6.892, 3.434, 13.75], [4.418, 0.238, 15.856], [1.595, 2.343, 17.297], [4.186, 3.662, 21.774], [0.304, 3.665, 23.248], [5.612, 8.987, 19.099], [1.391, 5.851, 13.66], [5.602, 5.417, 21.291], [3.072, 5.412, 21.486], [2.746, 0.161, 23.296], [6.806, 0.515, 14.661], [6.85, 1.911, 22.874], [0.507, 5.5, 19.14], [8.324, 5.412, 21.486], [6.851, 8.911, 22.874], [1.68, 0.426, 19.004], [6.645, 0.681, 18.123], [5.198, 8.423, 17.218], [7.996, 7.16, 23.298], [5.555, 3.665, 23.246], [5.599, 1.915, 21.288], [2.957, 3.769, 18.004], [1.601, 8.91, 22.875], [7.237, 3.239, 16.547], [6.713, 3.479, 19.368], [1.601, 5.411, 22.876], [4.188, 7.162, 21.775], [10.08, 9.042, 17.648], [9.669, 5.186, 17.466], [1.601, 1.911, 22.874], [0.305, 0.165, 23.247], [9.382, 1.954, 17.72], [9.438, 3.662, 21.774], [9.437, 7.164, 21.774], [0.304, 7.166, 23.25], [0.35, 1.916, 21.29], [0.015, 2.661, 11.706], [9.646, 0.206, 19.648], [5.88, 9.412, 15.549], [5.563, 5.32, 19.184], [3.073, 8.911, 21.486], [2.032, 4.22, 14.981], [8.19, 3.853, 18.096], [7.996, 0.161, 23.296], [9.599, 3.709, 19.671], [8.533, -0.049, 17.924], [10.203, 5.19, 14.388], [2.746, 7.159, 23.298], [3.072, 1.914, 21.485], [4.374, 5.228, 17.591], [8.323, 8.913, 21.486], [2.684, 0.472, 16.975], [2.747, 3.661, 23.299], [9.699, 7.074, 19.573], [9.436, 0.163, 21.773], [4.507, 0.132, 19.63], [5.434, 1.901, 19.129], [7.548, 8.846, 18.89], [4.186, 0.163, 21.773], [5.554, 0.166, 23.247], [0.352, 5.416, 21.291], [8.323, 1.913, 21.484], [5.554, 7.165, 23.249], [0.9, 8.996, 19.115], [0.351, 8.915, 21.29], [2.42, 9.083, 17.579], [1.575, 0.289, 15.407], [6.851, 5.411, 22.875], [5.601, 8.915, 21.291], [4.714, 7.19, 19.575], [4.249, 3.661, 19.656], [7.997, 3.661, 23.298], [0.4, 1.984, 19.157], [3.134, 7.071, 17.251], [5.783, 2.254, 15.471], [2.867, 3.233, 13.741], [8.601, 7.327, 17.644], [2.347, 1.723, 12.978], [0.232, 3.637, 16.019], [1.611, 3.699, 19.49], [5.114, 8.086, 14.25], [1.718, 5.254, 17.404], [8.95, 3.768, 13.249], [7.88, 9.234, 16.251], [4.522, 3.917, 14.171], [1.766, 7.143, 19.132], [0.517, 7.367, 12.699], [1.917, 0.076, 13.636], [7.205, 5.755, 18.23], [4.243, 2.197, 17.47], [2.679, 7.065, 14.782], [9.69, 2.261, 14.696], [8.909, 0.423, 14.042]]}, "run_times": ["melt and quench of 2 cells with the learned potential PET-MAD, 64 runs (164 atoms): 2,831 to 5,038 s each on 4 vCPUs (AMD EPYC, Intel Xeon).", "r²SCAN relaxation, 128 runs (164 atoms): 103 to 878 s each on 16 vCPUs (AMD EPYC, Intel Xeon).", "HSE06 single point, 4 runs (164 atoms): 434 to 702 s each on 16 vCPUs (AMD EPYC, Intel Xeon)."]}